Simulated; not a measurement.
{"series": "recombinative desorption, as the site changes (reaction: F* + H* → HF(g); crystal: Ge; face: (110); cover of the other sites: H; site's atoms: Ge and Sn)", "what_changes": "the site", "about": "These values are gathered from the members' own records, and the series may have further members that aren't given here. A pair of members is compared in the methods that have both. The methods disagree on it if two put it in opposite orders, each by more than any stated margin, and it's otherwise too close to tell if one is within that margin. Signs are counted likewise. A percentage is null where the mean size is within the margin. Agreement between methods doesn't show that they're right.", "quantities": [{"quantity": "the barrier from the lowest earlier minimum on the surface to the saddle, in eV", "methods_and_checks": ["Plane-wave PAW DFT on slabs in the DFT code, with no zero-point terms. A learned potential proposed the structures, r²SCAN+rVV10 converged them, and any other method is a single point on those. This sort of step missed our check against measurements. Against 6 measured barriers to the desorption of H₂ from Si, Ge and diamond, and of HCl and HBr from Ge, with zero-point terms added and the lowest of our mechanisms for each, r²SCAN+rVV10 was off by 0.33 eV on average (15% of their mean size), and too high in 4. On the same structures the error was 0.34 eV (15%) in HSE06-D3(BJ), 0.43 eV (19%) in rev-vdW-DF2, 0.49 eV (21%) in RPBE. Of 8 differences over 0.3 eV between those cases, r²SCAN+rVV10 had the right sign in 8, and was off by 0.63 eV (39%) on average. Most of the references rest on desorption peaks with an assumed prefactor, and are uncertain by about 15%. The largest misses, on diamond, are each for one mechanism. RPBE has no dispersion term, so can put a state that dispersion binds, as it does a large adsorbed molecule, far too high. The methods' agreement is therefore also counted without it. A value “on a cluster” is a hybrid's on the slab, corrected to the named method on a cluster that is cut from it, and so isn't independent of that hybrid's."], "members": [{"member": "at two bonded surface atoms (Ge–F and Sn–H)", "r²SCAN+rVV10": 1.95, "CCSD(T) on a cluster": 2.18, "HSE06-D3(BJ)": 2.05, "rev-vdW-DF2": 1.73, "RPBE": 1.82, "ωB97M-V on a cluster": 2.22}, {"member": "at two top atoms that face each other across a trough (Ge–F and Sn–H)", "r²SCAN+rVV10": 1.18, "HSE06-D3(BJ)": 1.24, "rev-vdW-DF2": 0.93, "RPBE": 1.0, "ωB97M-V on a cluster": 1.4}], "agreement": {"margin": 0.03, "all methods but CCSD(T) on a cluster and RPBE and ωB97M-V on a cluster": {"on_each_member's_sign": {"agree": 2, "disagree": 0}, "on_each_pair's_order": {"agree": 1, "disagree": 0}}, "all methods": {"on_each_member's_sign": {"agree": 2, "disagree": 0}, "on_each_pair's_order": {"agree": 1, "disagree": 0}}, "HSE06-D3(BJ) against r²SCAN+rVV10": {"on_each_member's_sign": {"agree": 2, "disagree": 0}, "on_each_pair's_order": {"agree": 1, "disagree": 0}, "mean_difference": 0.08, "mean_absolute_difference_as_percent_of_the_mean_size": 5.1, "mean_absolute_difference_in_changes_between_members_as_percent_of_their_mean_size": 5.2}, "rev-vdW-DF2 against r²SCAN+rVV10": {"on_each_member's_sign": {"agree": 2, "disagree": 0}, "on_each_pair's_order": {"agree": 1, "disagree": 0}, "mean_difference": -0.235, "mean_absolute_difference_as_percent_of_the_mean_size": 15.0, "mean_absolute_difference_in_changes_between_members_as_percent_of_their_mean_size": 3.9}, "RPBE against r²SCAN+rVV10": {"on_each_member's_sign": {"agree": 2, "disagree": 0}, "on_each_pair's_order": {"agree": 1, "disagree": 0}, "mean_difference": -0.155, "mean_absolute_difference_as_percent_of_the_mean_size": 9.9, "mean_absolute_difference_in_changes_between_members_as_percent_of_their_mean_size": 6.5}, "ωB97M-V on a cluster against r²SCAN+rVV10": {"on_each_member's_sign": {"agree": 2, "disagree": 0}, "on_each_pair's_order": {"agree": 1, "disagree": 0}, "mean_difference": 0.245, "mean_absolute_difference_as_percent_of_the_mean_size": 15.7, "mean_absolute_difference_in_changes_between_members_as_percent_of_their_mean_size": 6.5}}}, {"quantity": "the largest rise on the whole way from the reactants to the products, any desorption included, in eV", "methods_and_checks": ["Plane-wave PAW DFT on slabs in the DFT code, with no zero-point terms. A learned potential proposed the structures, r²SCAN+rVV10 converged them, and any other method is a single point on those. This sort of step missed our check against measurements. Against 6 measured barriers to the desorption of H₂ from Si, Ge and diamond, and of HCl and HBr from Ge, with zero-point terms added and the lowest of our mechanisms for each, r²SCAN+rVV10 was off by 0.33 eV on average (15% of their mean size), and too high in 4. On the same structures the error was 0.34 eV (15%) in HSE06-D3(BJ), 0.43 eV (19%) in rev-vdW-DF2, 0.49 eV (21%) in RPBE. Of 8 differences over 0.3 eV between those cases, r²SCAN+rVV10 had the right sign in 8, and was off by 0.63 eV (39%) on average. Most of the references rest on desorption peaks with an assumed prefactor, and are uncertain by about 15%. The largest misses, on diamond, are each for one mechanism. RPBE has no dispersion term, so can put a state that dispersion binds, as it does a large adsorbed molecule, far too high. The methods' agreement is therefore also counted without it. A value “on a cluster” is a hybrid's on the slab, corrected to the named method on a cluster that is cut from it, and so isn't independent of that hybrid's."], "members": [{"member": "at two bonded surface atoms (Ge–F and Sn–H)", "r²SCAN+rVV10": 1.95, "CCSD(T) on a cluster": 2.18, "HSE06-D3(BJ)": 2.05, "rev-vdW-DF2": 1.73, "RPBE": 1.82, "ωB97M-V on a cluster": 2.22}, {"member": "at two top atoms that face each other across a trough (Ge–F and Sn–H)", "r²SCAN+rVV10": 1.77, "HSE06-D3(BJ)": 1.69, "rev-vdW-DF2": 1.31, "RPBE": 1.1, "ωB97M-V on a cluster": 2.16}], "agreement": {"margin": 0.03, "all methods but CCSD(T) on a cluster and RPBE and ωB97M-V on a cluster": {"on_each_member's_sign": {"agree": 2, "disagree": 0}, "on_each_pair's_order": {"agree": 1, "disagree": 0}}, "all methods": {"on_each_member's_sign": {"agree": 2, "disagree": 0}, "on_each_pair's_order": {"agree": 1, "disagree": 0}}, "HSE06-D3(BJ) against r²SCAN+rVV10": {"on_each_member's_sign": {"agree": 2, "disagree": 0}, "on_each_pair's_order": {"agree": 1, "disagree": 0}, "mean_difference": 0.01, "mean_absolute_difference_as_percent_of_the_mean_size": 4.8, "mean_absolute_difference_in_changes_between_members_as_percent_of_their_mean_size": 100.0}, "rev-vdW-DF2 against r²SCAN+rVV10": {"on_each_member's_sign": {"agree": 2, "disagree": 0}, "on_each_pair's_order": {"agree": 1, "disagree": 0}, "mean_difference": -0.34, "mean_absolute_difference_as_percent_of_the_mean_size": 18.3, "mean_absolute_difference_in_changes_between_members_as_percent_of_their_mean_size": 133.3}, "RPBE against r²SCAN+rVV10": {"on_each_member's_sign": {"agree": 2, "disagree": 0}, "on_each_pair's_order": {"agree": 1, "disagree": 0}, "mean_difference": -0.4, "mean_absolute_difference_as_percent_of_the_mean_size": 21.5, "mean_absolute_difference_in_changes_between_members_as_percent_of_their_mean_size": 300.0}, "ωB97M-V on a cluster against r²SCAN+rVV10": {"on_each_member's_sign": {"agree": 2, "disagree": 0}, "on_each_pair's_order": {"agree": 1, "disagree": 0}, "mean_difference": 0.33, "mean_absolute_difference_as_percent_of_the_mean_size": 17.7, "mean_absolute_difference_in_changes_between_members_as_percent_of_their_mean_size": 66.7}}}, {"quantity": "the reaction energy, in eV", "methods_and_checks": ["Plane-wave PAW DFT on slabs in the DFT code, with no zero-point terms. A learned potential proposed the structures, r²SCAN+rVV10 converged them, and any other method is a single point on those. This sort of step missed our check against measurements. Against 6 measured barriers to the desorption of H₂ from Si, Ge and diamond, and of HCl and HBr from Ge, with zero-point terms added and the lowest of our mechanisms for each, r²SCAN+rVV10 was off by 0.33 eV on average (15% of their mean size), and too high in 4. On the same structures the error was 0.34 eV (15%) in HSE06-D3(BJ), 0.43 eV (19%) in rev-vdW-DF2, 0.49 eV (21%) in RPBE. Of 8 differences over 0.3 eV between those cases, r²SCAN+rVV10 had the right sign in 8, and was off by 0.63 eV (39%) on average. Most of the references rest on desorption peaks with an assumed prefactor, and are uncertain by about 15%. The largest misses, on diamond, are each for one mechanism. RPBE has no dispersion term, so can put a state that dispersion binds, as it does a large adsorbed molecule, far too high. The methods' agreement is therefore also counted without it. A value “on a cluster” is a hybrid's on the slab, corrected to the named method on a cluster that is cut from it, and so isn't independent of that hybrid's."], "members": [{"member": "at two bonded surface atoms (Ge–F and Sn–H)", "r²SCAN+rVV10": 1.37, "CCSD(T) on a cluster": 1.24, "HSE06-D3(BJ)": 1.23, "rev-vdW-DF2": 0.96, "RPBE": 0.71, "ωB97M-V on a cluster": 1.43}, {"member": "at two top atoms that face each other across a trough (Ge–F and Sn–H)", "r²SCAN+rVV10": 1.77, "HSE06-D3(BJ)": 1.69, "rev-vdW-DF2": 1.31, "RPBE": 1.1, "ωB97M-V on a cluster": 2.16}], "agreement": {"margin": 0.03, "all methods but CCSD(T) on a cluster and RPBE and ωB97M-V on a cluster": {"on_each_member's_sign": {"agree": 2, "disagree": 0}, "on_each_pair's_order": {"agree": 1, "disagree": 0}}, "all methods": {"on_each_member's_sign": {"agree": 2, "disagree": 0}, "on_each_pair's_order": {"agree": 1, "disagree": 0}}, "HSE06-D3(BJ) against r²SCAN+rVV10": {"on_each_member's_sign": {"agree": 2, "disagree": 0}, "on_each_pair's_order": {"agree": 1, "disagree": 0}, "mean_difference": -0.11, "mean_absolute_difference_as_percent_of_the_mean_size": 7.0, "mean_absolute_difference_in_changes_between_members_as_percent_of_their_mean_size": 15.0}, "rev-vdW-DF2 against r²SCAN+rVV10": {"on_each_member's_sign": {"agree": 2, "disagree": 0}, "on_each_pair's_order": {"agree": 1, "disagree": 0}, "mean_difference": -0.435, "mean_absolute_difference_as_percent_of_the_mean_size": 27.7, "mean_absolute_difference_in_changes_between_members_as_percent_of_their_mean_size": 12.5}, "RPBE against r²SCAN+rVV10": {"on_each_member's_sign": {"agree": 2, "disagree": 0}, "on_each_pair's_order": {"agree": 1, "disagree": 0}, "mean_difference": -0.665, "mean_absolute_difference_as_percent_of_the_mean_size": 42.4, "mean_absolute_difference_in_changes_between_members_as_percent_of_their_mean_size": 2.5}, "ωB97M-V on a cluster against r²SCAN+rVV10": {"on_each_member's_sign": {"agree": 2, "disagree": 0}, "on_each_pair's_order": {"agree": 1, "disagree": 0}, "mean_difference": 0.225, "mean_absolute_difference_as_percent_of_the_mean_size": 14.3, "mean_absolute_difference_in_changes_between_members_as_percent_of_their_mean_size": 82.5}}}]}